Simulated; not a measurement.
{"formula": "CuP2O6", "space_group": "C2/c", "property": "refractive index and optical absorption", "method": {"name": "r²SCAN by independent particles, moved to HSE06's gap, without excitons, local fields, phonons or spin–orbit coupling", "program": "dft", "known_error": "We have no test on magnets, and in our tests on 54 other crystals with direct gaps over 1.2 eV, it missed the refractive index measured below the gap by 3% on average."}, "notes": ["The onsets share the error of HSE06's gap. In our tests on nine magnetic oxides of copper, HSE06's gap was always wider than the measured one, by 1.4 eV on average.", "Coordinates of k are in the reciprocal axes of the conventional cell.", "The remaining notes are on the crystal's structure and ground state.", "A crystal with this formula and space group has been made, but this one began from another, predicted structure, and needn't have the same arrangement of atoms.", "r²SCAN can choose the wrong magnetic order, or give one to a crystal that really has none."], "caution": "Some of these results are doubtful; see the notes after them.", "structure": {"cell": {"a": 9.923, "b": 8.854, "c": 4.956, "beta": 110.79}, "sites": [["Cu", "4e", 0, 0.1109, 0.25], ["P", "8f", 0.2144, 0.4068, 0.2427], ["O", "8f", 0.1228, 0.0803, 0.6453], ["O", "8f", 0.1483, 0.2554, 0.1827], ["O", "8f", 0.153, 0.4927, 0.4586]], "relaxed_in": "r²SCAN", "starting_structure": "a calculated one from the Materials Project"}, "values": {"refractive_index_at_long_wavelengths": 1.65, "electronic_permittivity": 2.71, "refractive_index_at_589_nm": 1.66, "refractive_index_at_589_nm_by_polarisation": {"at 16° from c": 1.63, "along b": 1.66, "at 37° from a": 1.7}, "birefringence_at_long_wavelengths": 0.063, "birefringence_at_589_nm": 0.068, "abbe_number": 49, "onset_of_direct_absorption_at_1_per_μm_eV": 4.06, "onset_above_band_gap_eV": 0.19, "onset_of_direct_absorption_at_10_per_μm_eV": 4.14, "direct_absorption_at_589_nm_per_μm": 0, "efficiency_of_an_ideal_solar_cell_0.5_μm_thick_by_direct_absorption_percent": 0.0}, "ground_state": {"method": "r²SCAN", "program": "dft", "energy_above_hull_meV_per_atom": 14, "magnetic_order": "antiferromagnetic", "kind_of_order_is_decided_in_this_method": false}, "notes_on_the_results": {"notes": ["Every transition is moved up by 2.97 eV, which makes the least direct gap 4.06 eV, as in HSE06. The band gap in HSE06 is 3.88 eV, and without phonons nothing is absorbed between the two.", "The transition across r²SCAN's least direct gap, at the zone-boundary point k = (1, 0, 0), is forbidden or nearly so: its Kane energy 2|p|²/m is under 0.01 eV. No transition at that point up to 3.0 eV higher has a mean Kane energy of 1 eV. But absorption is strong just above that gap, so the transition across the least direct gap doesn't describe the edge.", "Some polarisation reaches 1 per μm at 4.06 eV, and at 4.16 eV all of them do, a spread of 0.10 eV. The first polarisation lies at 6° from a and the last perpendicular to the ab plane, 85° apart.", "Up to 11 eV, the mean ε₂, smoothed by 0.1 eV, has 5 peaks, of which the lowest in energy and the most prominent are 0.82 at 4.2 eV, 0.23 at 4.8 eV, 0.54 at 6.3 eV and 0.77 at 7.8 eV.", "The shift exceeds the gap that it corrects, so the strength of the absorption near the edge is uncertain. Where that absorption is strong, the index is uncertain too, even at long wavelengths. In a magnet one shift for all transitions is crude, and those within an ion's own shell, which colour many such crystals, are missing.", "The remaining notes are on the crystal's structure and ground state.", "The crystal lies 14 meV per atom above another structure of this formula, a measured one (COD 1007060) in space group C2/c too but with its atoms arranged differently.", "The magnetic order is undecided, since the lowest states are too close to rank with confidence.", "The gap depends on the order: in r²SCAN and on the same k-points, another state, with a net moment of 1.0 μB per formula unit, has a gap that is 0.26 eV narrower.", "Without a U, the gap in r²SCAN of a compound with moments on an open d shell can be several times too narrow."]}, "run_times": {"this_property": ["HSE06 single point with band energies (18 atoms, 45 k-points, bands at 7 k-points, spin-polarised): 75 s on 16 vCPUs (AMD EPYC).", "r²SCAN single point with independent-particle optics (18 atoms, 196 k-points, 113 bands, k·p interpolation between the k-points, spin-polarised): 64 s on 16 vCPUs (AMD EPYC).", "r²SCAN single point with independent-particle optics (18 atoms, 196 k-points, 1 k-point for the optics, 23 empty bands, spin-polarised): 59 s on 16 vCPUs (AMD EPYC).", "Together these used 53 vCPU-minutes."]}}